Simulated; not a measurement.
{"series": "A metal's adatom takes a ligand from the terrace and desorbs (the element that it takes: Br; the atoms of that element that it already has: 4; its other ligands, which are O atoms: 0; the atoms of that element on the cell's terrace: 4)", "what_changes": "the metal and its face", "about": "These values are gathered from the members' own records, and the series may have further members that aren't given here. A pair of members is compared in the methods that have both. The methods disagree on it if two put it in opposite orders, each by more than any stated margin, and it's otherwise too close to tell if one is within that margin. Signs are counted likewise. A percentage is null where the mean size is within the margin. Agreement between methods doesn't show that they're right.", "quantities": [{"quantity": "the reaction energy of the ligand's uptake, to the lowest adsorbed product found, in eV", "methods_and_checks": ["Plane-wave PAW DFT on slabs in the DFT code, with no zero-point terms. A learned potential proposed the structures, r²SCAN+rVV10 converged them, and any other method is a single point on those. This sort of step hasn't been checked against measurements. In a related check of 14 measured bonds of H, O, Cl and I atoms to metals, r²SCAN+rVV10 overbound by a mean 12% (28% in the four with a halogen), where RPBE erred by 5%. RPBE has no dispersion term, so can put a state that dispersion binds, as it does a large adsorbed molecule, far too high. The methods' agreement is therefore also counted without it."], "members": [{"member": "Nb on Nb(110)", "note": "Its own record lists a doubt. One of its adsorbed product's ligands still sits in a hollow of the terrace.", "r²SCAN+rVV10": 0.85, "rev-vdW-DF2": 0.7, "RPBE": 0.35}, {"member": "Ta on Ta(110)", "note": "Its own record lists a doubt. It counts from a form of the surface 0.37 eV below the prepared one. One of its adsorbed product's ligands still sits in a hollow of the terrace.", "r²SCAN+rVV10": 0.54, "rev-vdW-DF2": 0.46}, {"member": "W on W(110)", "note": "Its own record lists a doubt.", "r²SCAN+rVV10": 0.61, "rev-vdW-DF2": 0.58, "RPBE": 0.37}]}, {"quantity": "the desorption energy of the lowest adsorbed product found, in eV", "methods_and_checks": ["Plane-wave PAW DFT on slabs in the DFT code, with no zero-point terms. A learned potential proposed the structures, r²SCAN+rVV10 converged them, and any other method is a single point on those. This sort of step hasn't been checked against measurements. In a related check of 14 measured bonds of H, O, Cl and I atoms to metals, r²SCAN+rVV10 overbound by a mean 12% (28% in the four with a halogen), where RPBE erred by 5%. RPBE has no dispersion term, so can put a state that dispersion binds, as it does a large adsorbed molecule, far too high. The methods' agreement is therefore also counted without it."], "members": [{"member": "Nb on Nb(110)", "note": "Its own record lists a doubt. One of its adsorbed product's ligands still sits in a hollow of the terrace.", "r²SCAN+rVV10": 7.1, "rev-vdW-DF2": 6.25, "RPBE": 3.89}, {"member": "Ta on Ta(110)", "note": "Its own record lists a doubt. One of its adsorbed product's ligands still sits in a hollow of the terrace.", "r²SCAN+rVV10": 6.16, "rev-vdW-DF2": 5.29, "RPBE": 2.85}, {"member": "W on W(110)", "note": "Its own record lists a doubt.", "r²SCAN+rVV10": 6.63, "rev-vdW-DF2": 6.16, "RPBE": 3.64}], "agreement": {"margin": 0.03, "all methods but RPBE": {"on_each_member's_sign": {"agree": 3, "disagree": 0}, "on_each_pair's_order": {"agree": 3, "disagree": 0}}, "all methods": {"on_each_member's_sign": {"agree": 3, "disagree": 0}, "on_each_pair's_order": {"agree": 3, "disagree": 0}}, "rev-vdW-DF2 against r²SCAN+rVV10": {"on_each_member's_sign": {"agree": 3, "disagree": 0}, "on_each_pair's_order": {"agree": 3, "disagree": 0}, "mean_difference": -0.73, "mean_absolute_difference_as_percent_of_the_mean_size": 11.0, "mean_absolute_difference_in_changes_between_members_as_percent_of_their_mean_size": 42.6}, "RPBE against r²SCAN+rVV10": {"on_each_member's_sign": {"agree": 3, "disagree": 0}, "on_each_pair's_order": {"agree": 3, "disagree": 0}, "mean_difference": -3.17, "mean_absolute_difference_as_percent_of_the_mean_size": 47.8, "mean_absolute_difference_in_changes_between_members_as_percent_of_their_mean_size": 34.0}}}, {"quantity": "the reaction energy, to the product in the gas, in eV", "methods_and_checks": ["Plane-wave PAW DFT on slabs in the DFT code, with no zero-point terms. A learned potential proposed the structures, r²SCAN+rVV10 converged them, and any other method is a single point on those. This sort of step hasn't been checked against measurements. In a related check of 14 measured bonds of H, O, Cl and I atoms to metals, r²SCAN+rVV10 overbound by a mean 12% (28% in the four with a halogen), where RPBE erred by 5%. RPBE has no dispersion term, so can put a state that dispersion binds, as it does a large adsorbed molecule, far too high. The methods' agreement is therefore also counted without it."], "members": [{"member": "Nb on Nb(110)", "note": "Its own record lists a doubt. One of its adsorbed product's ligands still sits in a hollow of the terrace.", "r²SCAN+rVV10": 7.95, "rev-vdW-DF2": 6.95, "RPBE": 4.24}, {"member": "Ta on Ta(110)", "note": "Its own record lists a doubt. It counts from a form of the surface 0.37 eV below the prepared one. One of its adsorbed product's ligands still sits in a hollow of the terrace.", "r²SCAN+rVV10": 6.7, "rev-vdW-DF2": 5.75, "RPBE": 3.01}, {"member": "W on W(110)", "note": "Its own record lists a doubt.", "r²SCAN+rVV10": 7.24, "rev-vdW-DF2": 6.74, "RPBE": 4.01}], "agreement": {"margin": 0.03, "all methods but RPBE": {"on_each_member's_sign": {"agree": 3, "disagree": 0}, "on_each_pair's_order": {"agree": 3, "disagree": 0}}, "all methods": {"on_each_member's_sign": {"agree": 3, "disagree": 0}, "on_each_pair's_order": {"agree": 3, "disagree": 0}}, "rev-vdW-DF2 against r²SCAN+rVV10": {"on_each_member's_sign": {"agree": 3, "disagree": 0}, "on_each_pair's_order": {"agree": 3, "disagree": 0}, "mean_difference": -0.817, "mean_absolute_difference_as_percent_of_the_mean_size": 11.2, "mean_absolute_difference_in_changes_between_members_as_percent_of_their_mean_size": 40.0}, "RPBE against r²SCAN+rVV10": {"on_each_member's_sign": {"agree": 3, "disagree": 0}, "on_each_pair's_order": {"agree": 3, "disagree": 0}, "mean_difference": -3.54, "mean_absolute_difference_as_percent_of_the_mean_size": 48.6, "mean_absolute_difference_in_changes_between_members_as_percent_of_their_mean_size": 38.4}}}]}